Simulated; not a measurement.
{"formula": "LaAgSn2", "space_group": "Cmcm", "property": "optical response and colour of a metal", "method": {"name": "r²SCAN", "program": "dft", "known_error": "In our tests on 21 metals, its reflectance near 633 nm missed the measured one by 4 percentage points in the median, but by 19 to 28 in copper, TiN and AuAl₂, and in an earlier test by 38 in VN."}, "notes": ["The spectrum is that of independent particles, without local fields or spin–orbit coupling. The free electrons' damping isn't calculated, but taken as 0.1 eV. The transitions between bands are smeared by 0.1 eV, and their lifetimes, which would smooth peaks and dips, are left out.", "A reflectance is a flat surface's at normal incidence, and the colour is that of its mirror reflection in daylight. They and ε are means over polarisations. The film is free-standing and has that mean ε, and the sunlight is AM1.5G. The sphere is far smaller than the wavelength, and a value for a range is a mean over photon energy.", "r²SCAN puts the filled d bands of Ag too high, so any transitions from them begin too low, in a true metal by some tenths of an eV. r²SCAN misplaces the f levels of La, so the transitions from or to them are unreliable.", "The lowest plasmon is taken as the first energy at which ε₁ rises through zero with an ε₂ under 2, or under 5 if that zero is sharp. The strongest peak of energy loss can lie far higher. Over 8 eV ε₁ often grazes zero, so the plasmon can be many eV wide, and another zero could have counted. Its energy hasn't been tested against measurement."], "values": {"unscreened_plasma_energy_of_free_electrons_eV": 3.52, "least_unscreened_plasma_energy_over_polarisations_eV": 3.47, "polarisation_of_plasmon_and_onset": "none, as they are those of the mean ε", "lowest_plasmon_eV": 12.26, "interband_onset_eV": null, "reflectance_percent": {"450 nm": 54, "550 nm": 55, "633 nm": 52, "650 nm": 52}, "permittivity_at_633_nm": {"ε1": 1.5, "ε2": 20}, "interband_ε2": {"0.5 eV": 67, "0.75 eV": 49, "1 eV": 31, "1.25 eV": 23, "1.5 eV": 21, "2 eV": 20, "3 eV": 14, "5 eV": 8.0}, "colour_CIELAB": {"L*": 79, "a*": -2, "b*": 0, "C*": 2}, "sunlight_absorbed_by_an_opaque_piece_percent": 42, "daylight_through_a_10_nm_film_percent": 22, "width_of_hyperbolic_range_eV": 0.0, "absorption_of_a_small_sphere_in_water_um2_per_um3": {"400 to 700 nm": 15, "700 to 1350 nm": 6.2}, "mean_interband_ε2_from_800_to_2500_nm": 37}, "structure": {"cell": {"a": 4.511, "b": 19.942, "c": 4.784}, "sites": [["La", "4c", 0, 0.1024, 0.25], ["Ag", "4c", 0, 0.7464, 0.25], ["Sn", "4c", 0, 0.3254, 0.25], ["Sn", "4c", 0, 0.4646, 0.25]], "relaxed_in": "r²SCAN", "starting_structure": "a guess, made by putting other elements into another crystal's structure, and relaxing or resizing it with learned potentials"}, "ground_state": {"method": "r²SCAN", "program": "dft", "energy_above_hull_meV_per_atom": 90, "magnetic_order": "none"}, "notes_on_the_results": {"notes": ["The free electrons' plasma energy is 3.52 eV (3.5 along a, 3.6 along b and 3.5 along c). The mean ε₁ first rises through zero at 1.51 eV, but with an ε₂ of 22 that is too damped to count as a plasmon. The lowest zero that is sharp, or has little loss, is the plasmon at 12.26 eV.", "The mean ε₂ of the transitions between bands is already over 1 at 0.3 eV, the lowest energy that is looked at, so no onset is given. A clear window, in which it stays under 1 just above the plasmon, is looked for only where the plasmon lies under 5 eV.", "At 633 nm, by axis, ε is 4.1 + 15i along a, −1.5 + 24i along b and 2.0 + 21i along c. Depending on the polarisation, it reflects 46% along a, 57% along b and 53% along c, a contrast of 12 points by the unrounded values.", "The absorption of a small sphere of it in water has no strong, clear peak between 0.5 and 5 eV, but rises to 66 μm² per μm³ by 5 eV. The sphere's plasmon needs ε₁ near −3.5 and a small ε₂.", "From 1.16 eV to 2.51 eV, ε₁ is negative for one polarisation and positive for another, and that is the widest of several such stretches. But to count as hyperbolic it has to be larger in size than ε₂ in both, and no such range is 0.05 eV wide. Within that stretch it comes nearest at 2.14 eV, where ε is 2.7 + 17i along a, −3.7 + 23i along b and 2.7 + 23i along c."]}, "run_times": {"this_property": ["r²SCAN single point with independent-particle optics (8 atoms, 320 k-points, 160-point k-mesh for the optics, 144 bands, k·p interpolation between the k-points): 1.9 min on 4 vCPUs (AMD EPYC)."]}}